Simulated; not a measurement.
{"formula": "Ba4OBr6", "space_group": "P6_3mc", "property": "band gap", "method": {"name": "HSE06, without phonons or spin–orbit coupling, but for the values that name the coupling", "program": "dft"}, "values": {"band_gap_eV": 5.72, "gap_type": "indirect", "valence_top_at": "H", "conduction_bottom_at": "Γ", "least_direct_gap_eV": 5.78, "least_direct_gap_at": "Γ", "band_gap_with_spin_orbit_eV": 5.7}, "structure": {"cell": {"a": 10.326, "c": 7.861}, "sites": [["Ba", "2b", "1/3", "2/3", 0], ["Ba", "6c", 0.1989, 0.8011, 0.4179], ["O", "2b", "1/3", "2/3", 0.3189], ["Br", "6c", 0.1413, 0.8587, 0.0228], ["Br", "6c", 0.4703, 0.5297, 0.7106]], "relaxed_in": "r²SCAN+rVV10", "starting_structure": "a calculated one from the Materials Project"}, "ground_state": {"method": "r²SCAN+rVV10", "program": "dft", "energy_above_hull_meV_per_atom": 0, "band_gap_eV": 4.98, "magnetic_order": "none"}, "notes_on_the_results": {"notes": ["The gap with spin–orbit coupling is HSE06's, less the 0.02 eV that the coupling takes from the gap in r²SCAN on this structure."], "on_the_method": {"known_error": "In our tests on crystals other than halides to which it gave 4 to 6 eV, HSE06 missed 14 measured band gaps by 0.4 eV on average, nearly always too narrow, and 28 edges of absorption by as much, either way."}}, "run_times": {"this_property": ["HSE06 single point with band energies (22 atoms, 12 k-points, bands at 4 k-points): 59 s on 16 vCPUs (AMD EPYC).", "r²SCAN single point, 2 runs (22 atoms): 23 s (3×3×3 k-mesh) and 39 s (80 k-points) on 4 vCPUs (AMD EPYC).", "r²SCAN single point with band energies, 2 runs (22 atoms, 3×3×3 k-mesh): 15 s (bands at 17 k-points) and 20 s (bands at 25 k-points) on 16 vCPUs (AMD EPYC).", "r²SCAN+SOC single point with band energies (22 atoms, 3×3×3 k-mesh, with a search for the band edges over many further k-points): 2.3 min on 16 vCPUs (AMD EPYC).", "Together these used 66 vCPU-minutes.", "Of these, the runs added for a study of the band edges with spin–orbit coupling (methods run: r²SCAN, r²SCAN+SOC) used 50 vCPU-minutes.", "A calculation may also rest on runs that weren't added for it."]}}